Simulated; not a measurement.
{"formula": "ZrO2", "space_group": "Pca2_1", "property": "effective masses", "method": {"name": "r²SCAN without spin–orbit coupling or phonons, as the bare bands' conductivity masses, averaged over each edge's carriers at 300 K", "program": "The DFT code and BoltzTraP2 26.3.1", "known_error": "In our tests against HSE06 with spin–orbit coupling, r²SCAN's mean masses were 8% off for the electrons of 12 semiconductors and 13% off for the holes of nine, which were mostly too light."}, "notes": ["A carrier's mass is the harmonic mean over directions.", "The distance to the next band is the least at one k-point, among the states within 0.1 eV of the edge.", "Coordinates of k are in the reciprocal axes of the conventional cell.", "The remaining notes are on the crystal's structure and ground state.", "The gap in r²SCAN is typically 20 to 30% too narrow, by our tests."], "structure": {"cell": {"a": 5.287, "b": 5.073, "c": 5.098}, "sites": [["Zr", "4a", 0.0306, 0.2335, 0], ["O", "4a", 0.1341, 0.4322, 0.3584], ["O", "4a", 0.2294, 0.9636, 0.7512]], "relaxed_in": "r²SCAN", "starting_structure": "a calculated one from the Materials Project"}, "values": {"electron_mass_mₑ": 2.4, "electron_masses_by_direction_mₑ": {"along c": 1.3, "along b": 3.6, "along a": 4.3}, "electron_density_of_states_mass_mₑ": 9.2, "effective_density_of_conduction_states_at_300_K_per_cm3": 7e+20, "conduction_bottom_at": "near k = (0.27, 0.44, 0.39)", "distance_to_the_next_conduction_band_eV": 0.0, "hole_mass_mₑ": 2.2, "hole_masses_by_direction_mₑ": {"along a": 1.2, "along c": 2.6, "along b": 7.5}, "hole_density_of_states_mass_mₑ": 2.7, "effective_density_of_valence_states_at_300_K_per_cm3": 1.1e+20, "valence_top_at": "Γ", "distance_to_the_next_valence_band_eV": 0.07}, "ground_state": {"method": "r²SCAN", "program": "dft", "energy_above_hull_meV_per_atom": 17, "magnetic_order": "none"}, "notes_on_the_results": {"notes": ["The remaining notes are on the crystal's structure and ground state.", "The crystal lies 17 meV per atom above another structure of this formula, a measured one (COD 2300296) in space group P2_1/c."]}, "run_times": {"this_property": ["r²SCAN single point with band energies, 2 runs (12 atoms, 72 k-points): 8 s (bands at 1 k-point) and 29 s (bands at 75 k-points) on 4 vCPUs (Intel Xeon).", "r²SCAN single point with band energies, 5 runs (12 atoms, 72 k-points): from 9 s (bands at 279 k-points) to 20 s (bands at 255 k-points) on 16 vCPUs (AMD EPYC), summing to 68 s.", "BoltzTraP2, band interpolation and Boltzmann transport (12 atoms, 8 bands, 819 irreducible k-points): 56 s on 4 vCPUs (AMD EPYC).", "Together these used 24 vCPU-minutes."]}}